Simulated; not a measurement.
{"step": "RhCl3* → RhCl2* + Cl*", "covered_by": "Rh*, 32 in the cell, or 20.2 a nm²", "face": "MnP-type RhSi(011)", "about": "Part of a network of reactions for the thermal atomic layer deposition of RhSi on itself. The slab was cut from the crystal at rev-vdW-DF2's lattice (a = 5.570, b = 3.107, c = 6.393 Å), and is 7.0 Å thick, with its lowest 50% of atoms held and Si outermost. In rev-vdW-DF2 it had the lowest surface energy of 38 endings of 9 low-index faces that aren't polar, each in its smallest cell, at chemical potentials midway between those of the film's equilibria with its two neighbouring solids. In rev-vdW-DF2's tests of this slab with Cl, CO and an adatom, a finer k-mesh than the energies' moved an energy of adsorption by up to 0.02 eV (1.2%), and more held layers by 0.05 eV (3.8%), where the percentages are of those energies' mean size. The film is taken to be this form of the crystal, though it may grow in another, or be amorphous.", "method": "Plane-wave PAW DFT in our DFT code. rev-vdW-DF2 made the structures and vibrations, from starts that learned potentials proposed, and r²SCAN+rVV10, optB88-vdW and RPBE are single points on those structures. optB88-vdW is close kin to rev-vdW-DF2, so their agreement shows little. RPBE has no dispersion, so it binds large fragments too weakly, to the slab and to each other. A star marks what is adsorbed. Energies are electronic, with no zero-point energy unless they say so. PET-MAD ran with D3 dispersion. The slab is Rh48Si48, with its lowest 48 atoms held, in a cell of 1.58 nm² by 25 Å, with a dipole correction. Its k-mesh is 2×2 shifted for structures and 2×2 shifted for energies, which are extrapolated from a Gaussian smearing of 0.2 eV. Each energy had a search for lower electronic states. rev-vdW-DF2's also tested for a magnet, and the other methods have spin only where it found one. In a bond or a structure the slab's atoms are marked (s) and the layer's (l), and z is from the slab's highest atom under the layer alone. Atoms count as bonded within 1.22 times the sum of their covalent radii plus 0.1 Å, and hollows of different stacking aren't told apart. Wavenumbers are with the slab held still, so by the reduced mass the stretch of a bond to one of its atoms is too low, by up to about half where that atom is much the lighter. The layer is held still too, so the stretch of a heavy atom's bond to one of its light atoms can be several times too low. The layer serves as the surface. Its atoms stay near their places in the lowest arrangement found in which all touch the slab, and none of the slab's moves by over about 1.8 Å. Each energy is taken against that layer alone. Whatever the equation names is added to the whole layer. Whether such a layer would form, or last at a process's temperature, isn't tested here. Each reactant and product is at its lowest found, in a cell of its own with the whole layer.", "the_layer_alone_in_rev-vdW-DF2": {"copies_by_their_bonds": {"Rh to 4 Rh and 2 Si": 8, "Rh to 1 Rh and 2 Si": 8, "Rh to 1 Si": 8, "Rh to 1 Rh and 1 Si": 8}, "contacts_of_bonding_length_between_copies": {"Rh–Rh": 96}, "it_rebuilds_the_face": "It moves atoms of the slab by up to about 0.8 Å."}, "search": "The learned potential PET-MAD began 18 scans and 40 guesses with the bonds half made, and refined the lowest. DFT tried 3 of its lowest paths, and a lower one may exist. Moves between sites are taken to be faster than the step.", "known_errors": ["Against 15 barriers of small molecules on Ru, Rh, Ir and NiAl, derived from measurements (three are those of functionals that match molecular beams, one of them RPBE), the mean absolute error was 0.41 eV (46% of the mean size) in rev-vdW-DF2, 0.50 (55%) in r²SCAN+rVV10, 0.35 (39%) in optB88-vdW and 0.16 (18%) in RPBE. On average rev-vdW-DF2 put the 7 from the gas 0.56 eV (77%) too low, the 5 splittings on the surface 0.29 eV (31%) too low and the 3 recombinations 0.28 eV (22%) too high. In rev-vdW-DF2, 29 differences between them of over 0.2 eV (0.87 on average) were 58% off, and 86% had the right sign. So rev-vdW-DF2 missed our pass mark (0.2 eV and 25%, with differences under 50% off and 85% right in sign). RPBE met it. Trends between faces are barely tested. No measured case had a halogen, a precursor or a large ligand, or was on Mo or a silicide.", "In all 26 whole reactions that were checked against tabulated enthalpies (of metal halides, carbonyls and RuO₄), all four methods put the way from the gaseous precursor to the film too far uphill, by a mean 1.6 to 1.9 eV a molecule (47% to 57% of the mean size). Their spread doesn't show this error, and how it's shared among the steps is unknown.", "That check is of clean faces. Among spectators only two values were checked, water's binding among O on Ru and CO's barrier to burning among O on Rh (with 0.44 of a layer, against the measured 0.5), and the mean absolute error was 0.18 eV (20% of the mean size) in rev-vdW-DF2, 0.33 (37%) in r²SCAN+rVV10, 0.18 (21%) in optB88-vdW and 0.27 (30%) in RPBE. These are too few for a pass.", "A lower arrangement may exist. A fragment that is no step's reactant has seldom had such a start.", "Of 161 random states and tops on covered faces, a search twice as long from another seed found one lower by over 0.1 eV for 29 (18%), by 1.12 eV at most, and only a higher one for 25. It found one for 1 of the 2 that had none.", "In 14 random cases with no spin in the narrower cells, VASP's r²SCAN+rVV10 gave the saddles' heights over their two ends within 0.008 eV of this program's on average (1.0% of their mean size), and 0.04 eV at worst."], "outcome": "The top is a saddle that was converged on DFT's forces, with a negative curvature along its mode. DFT relaxations from its two sides gave the structures before and after it. Those could stop at 0.05 eV/Å, so either may be a shelf and no true minimum. The saddle's mode hardly changes the reacting Rh–Cl distance, so it's mainly another motion, such as a turn, a slide or an approach to the slab.", "top_above_the_reactants_eV": {"covered": {"rev-vdW-DF2": 0.21, "r²SCAN+rVV10": 0.23, "optB88-vdW": 0.19, "RPBE": 0.23, "range": "0.04 eV, 19% of their mean size (0.04 eV without RPBE)"}}, "top_above_the_free_molecule_eV": {"covered": {"rev-vdW-DF2": -6.02, "r²SCAN+rVV10": -6.56, "optB88-vdW": -5.92, "RPBE": -3.99, "range": "2.57 eV, 46% of their mean size (0.64 eV without RPBE)", "signs": "agree"}, "clean": {"rev-vdW-DF2": -4.41, "r²SCAN+rVV10": -4.51, "optB88-vdW": -4.44, "RPBE": -2.88}}, "rise_of_the_top_from_the_clean_face_eV": {"r²SCAN+rVV10": -2.06, "optB88-vdW": -1.47, "RPBE": -1.1, "signs": "agree"}, "rates": {"about": "By transition-state theory, at kT/h over the highest in free energy of the top and the two sides, with no tunnelling, diffusion or count of equivalent paths. Where two fragments meet, a constant is per site, and is to be multiplied by both coverages. The adsorbate's atoms vibrate harmonically on a rigid slab, with imaginary modes and those under 50 cm⁻¹ raised to that, which understates the entropy of what is loosely bound. They leave out the layer's own vibrations and the entropy of its arrangements. The products apart have no energy here, so no rise to them is counted.", "°C": [200, 300, 400], "forward": {"rev-vdW-DF2_zero_point_change_to_the_top_eV": -0.01, "rev-vdW-DF2_prefactor_over_the_top_at_300_°C_per_s": "3.7e+12", "log10_rate_constant_per_s": {"rev-vdW-DF2": [10.4, 10.8, 11.0], "r²SCAN+rVV10": [10.3, 10.7, 11.0], "optB88-vdW": [10.6, 11.0, 11.2], "RPBE": [10.2, 10.6, 10.9], "range": [0.4, 0.4, 0.3], "range_without_RPBE": [0.3, 0.3, 0.2]}}, "from_the_gas": {"about": "Of an ideal gas that is trapped at every collision, and then either leaves or takes this step, on 15 sites a nm².", "collisions_per_site_and_s_at_10_Pa": [5600.0, 5100.0, 4700.0], "log10_chance_per_collision": {"rev-vdW-DF2": [0.0, 0.0, 0.0], "r²SCAN+rVV10": [0.0, 0.0, 0.0], "optB88-vdW": [0.0, 0.0, 0.0], "RPBE": [0.0, 0.0, 0.0], "range": [0.0, 0.0, 0.0], "range_without_RPBE": [0.0, 0.0, 0.0]}}}, "in_rev-vdW-DF2": {"apart": {"RhCl3*": "Rh to 5 Rh; Cl to 1 Rh; Cl to 2 Rh (×2)", "Cl*": "Cl to 3 Rh"}, "along_the_path": {"before": {"eV_against_the_top_on_the_structures_mesh": -0.21, "parting_Rh1–Cl4_Å": 2.52, "bonded": "Rh to 5 Rh; Cl to 1 Rh; Cl to 2 Rh (×2)"}, "top": {"eV_against_the_top_on_the_structures_mesh": 0.0, "parting_Rh1–Cl4_Å": 2.54, "bonded": "Rh to 6 Rh; Cl to 1 Rh; Cl to 2 Rh (×2)"}, "after": {"eV_against_the_top_on_the_structures_mesh": -0.04, "parting_Rh1–Cl4_Å": 3.47, "bonded": "Rh to 5 Rh; Cl to 1 Rh; Cl to 2 Rh (×2)"}}, "at_the_top": {"bonds_to_the_slab_Å": {"Rh1–Rh(l)": [2.56, 2.57, 2.6, 2.91, 3.06, 3.14], "Cl2–Rh(l)": [2.3], "Cl3–Rh(l)": [2.46, 2.56], "Cl4–Rh(l)": [2.38, 2.82]}, "own_bonds_Å": {"Rh1–Cl2": 2.45, "Rh1–Cl3": 2.5, "Rh1–Cl4": 2.54}, "bader_charge_e": -0.88, "bader_charges_e": {"Rh1": 0.33, "Cl2": -0.4, "Cl3": -0.41, "Cl4": -0.41}, "work_function_eV": {"the_layer_alone": 5.11, "with_it": 5.26}, "wavenumbers_cm-1": "21i 74 87 96 105 136 146 148 187 190 218 251", "structure_Å": "Rh1 0.00 0.00 3.00; Cl2 1.73 -1.03 4.40; Cl3 -1.56 -1.84 3.64; Cl4 0.87 2.28 3.69; Rh(l) 0.47 -1.77 1.20; Rh(l) -2.53 -0.94 1.56; Rh(l) -0.58 0.48 0.19; Rh(l) 1.84 0.52 1.31; Rh(l) -2.05 1.49 2.41; Rh(l) 0.02 2.76 1.51; Rh(l) 2.84 -1.71 2.50; Rh(l) -0.41 -3.81 2.48; Rh(l) 3.41 2.13 2.48"}}, "doubts": ["Some of these results are doubtful; see the notes after them."], "notes_on_the_results": {"doubts": ["In rev-vdW-DF2 2 of 6 starts of RhCl3* didn't stay as they were. The lowest of those became RhCl2* + Cl*, 0.09 eV below the given state, which may be short-lived.", "On PET-MAD 81 of 112 starts of RhCl3* broke up, so it may split as it lands. Its state is only the lowest that stayed whole."]}, "run_times": ["a search for a fragment's layers with the learned potential PET-MAD (132 atoms): 3,037 s on 16 vCPUs (AMD EPYC).", "anneals by molecular dynamics, and relaxations with a learned potential, and not DFT (128 atoms): 124 s on one shared H100.", "relaxations with a learned potential, and not DFT (128 atoms): 2 s on one shared H100.", "rev-vdW-DF2 relaxation of a slab in our DFT code, 5 runs (128 atoms): 241 to 654 s each on 16 vCPUs (AMD EPYC, Intel Xeon).", "rev-vdW-DF2 single point on a slab in our DFT code, with a search for lower electronic states, 4 runs (128 to 132 atoms): 186 to 889 s each on 16 vCPUs (AMD EPYC, Intel Xeon).", "a search for a fragment's poses with the learned potential PET-MAD (132 atoms): 1,383 s on 16 vCPUs (Intel Xeon).", "a search for a step's saddles with the learned potential PET-MAD (132 atoms): 1,611 s on 16 vCPUs (AMD EPYC).", "rev-vdW-DF2 search for a saddle and its ends in our DFT code, with the learned potential PET-MAD choosing the steps (132 atoms): 1,282 s on 16 vCPUs (AMD EPYC).", "r²SCAN+rVV10 single point on a slab in our DFT code, with a search for lower electronic states, 2 runs (128 to 132 atoms): 221 to 566 s each on 16 vCPUs (AMD EPYC, Intel Xeon).", "optB88-vdW single point on a slab in our DFT code, with a search for lower electronic states, 2 runs (128 to 132 atoms): 86 to 104 s each on 16 vCPUs (Intel Xeon).", "RPBE single point on a slab in our DFT code, with a search for lower electronic states, 2 runs (128 to 132 atoms): 62 to 82 s each on 16 vCPUs (AMD EPYC, Intel Xeon).", "rev-vdW-DF2 force constants of an adsorbate by finite differences in our DFT code (132 atoms): 1,327 s on 16 vCPUs (Intel Xeon)."]}